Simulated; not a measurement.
{"formula": "Ni14SnSb", "space_group": "P4/mmm", "property": "magnetic ground state among collinear orders", "method": {"name": "r²SCAN", "program": "dft", "known_error": "On metals of V to Ni other than oxides and halides in our tests, it told rightly whether a magnet has a net moment or is an antiferromagnet in 82 of 96, made strong magnets' net moments 14% too large on average, and gave moments to 13 of 22 that have no magnetic order. Its competing phases and elements may have used any of our builds. Put on one zero, their energies agreed within 0.13 meV per atom in nine of ten, but about one magnetic run in fifty ended in another state."}, "notes": ["The moments are spins alone, and a site's is that within a sphere whose radius is about 0.4 of its atom's shortest bond.", "A label such as Ni1 counts that element's sites, in the structure's order.", "The values with spin–orbit coupling rest on a further run, with no atom moved and the spins started along c. All the others leave it out.", "Plain r²SCAN's moments in the antiferromagnetic metals that we tested were about right where the measured ones are large, but 1 to 2 μB too high where those are about 2 μB or less. Plain r²SCAN also gives moments, small or large, to many metals that have no magnetic order."], "caution": "Some of these results are doubtful; see the notes after them.", "structure": {"cell": {"a": 5.104, "c": 7.118}, "sites": [["Ni", "1a", 0, 0, 0], ["Ni", "1c", 0.5, 0.5, 0], ["Ni", "2e", 0, 0.5, 0.5], ["Ni", "2f", 0, 0.5, 0], ["Ni", "8r", 0.2504, 0.2504, 0.2324], ["Sn", "1b", 0, 0, 0.5], ["Sb", "1d", 0.5, 0.5, 0.5]], "relaxed_in": "r²SCAN", "starting_structure": "a calculated one from the Alexandria database"}, "values": {"magnetic_order": "antiferromagnetic", "kind_of_order_is_decided_in_this_method": false, "net_moment_μB_per_formula_unit": 0.0, "site_moments_μB": {"Ni1": [0.93, -0.93], "Ni2": [0.94, -0.94], "Ni4": [0.87, -0.87], "Ni5": [0.57, -0.57]}, "with_spin_orbit": {"sizes_of_spin_moments_μB": {"Ni": {"from": 0.0, "to": 0.93}}}, "without_it_on_the_same_k_points": {"sizes_of_spin_moments_μB": {"Ni": {"from": 0.0, "to": 0.93}}}, "list_of_orders": [{"order": "the ground state's order (spins opposed in all of the Ni5–Ni5 pairs at 3.80 Å)", "energy_meV_per_magnetic_atom": -1.5}, {"order": "parallel spins", "energy_meV_per_magnetic_atom": 0}, {"order": "no moments", "energy_meV_per_magnetic_atom": 58}]}, "ground_state": {"method": "r²SCAN", "program": "dft", "energy_above_hull_meV_per_atom": 50}, "notes_on_the_results": {"notes": ["By their coarse meshes of k-points, the list's energies can be several meV off.", "The magnetic order is undecided, since the lowest states are too close to rank with confidence. One of them has a net moment of 7.3 μB per formula unit, and the values are for another. Spins are parallel out to 3.61 Å, and opposed in all of the Ni5–Ni5 pairs at 3.81 Å and in none at 4.18 Å. The spins form (001) layers 1.6 to 3.8 Å apart, three up and three down.", "This is the lowest state found from 11 collinear starts. The list's distances and energies, per magnetic atom, are from rougher runs with fewer k-points, on the structure relaxed from parallel spins. With the two compared states relaxed and with the full k-points, this state lies 1.7 meV per magnetic atom below parallel spins. The atoms that count as magnetic here are 6/7 of the Ni."]}}